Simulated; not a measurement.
{"series": "Ir(MeCp)* + H* → Ir* + MeCpH* (MeCpH is 1-methylcyclopentadiene, C6H8) (MeCp is methylcyclopentadienyl, C6H7), on the clean faces of conductors", "what_changes": "the face", "about": "These values are gathered from the members' own records, and the series may have further members that aren't given here. A pair of members is compared in the methods that have both. The methods disagree on it if two put it in opposite orders, each by more than any stated margin, and it's otherwise too close to tell if one is within that margin. Signs are counted likewise. A percentage is null where the mean size is within the margin. Agreement between methods doesn't show that they're right.", "quantities": [{"quantity": "the reaction's energy, in eV", "methods_and_checks": ["Plane-wave PAW DFT. rev-vdW-DF2 made the structures and vibrations, from starts that learned potentials proposed, and r²SCAN+rVV10, optB88-vdW and RPBE are single points on those structures. optB88-vdW is close kin to rev-vdW-DF2, so their agreement shows little, and RPBE has no dispersion, so it binds large fragments too weakly. A star marks what is adsorbed. Each fragment is alone in its cell on a clean face, where a film that grows is crowded and rough. Energies are electronic, with no zero-point energy unless they say so. Against 9 binding energies of H, O and small molecules on Ru, Rh and Ir, derived from measurements, the mean absolute error was 0.33 eV (29% of the mean size) in rev-vdW-DF2, 0.49 (43%) in r²SCAN+rVV10, 0.33 (29%) in optB88-vdW and 0.29 (25%) in RPBE. In rev-vdW-DF2, all of them were too strong. RPBE's error is mostly that of NH₃ and two alkanes, which it binds too weakly or not at all. In rev-vdW-DF2, 7 differences between them of over 0.2 eV (0.61 on average) were 25% off, and 100% had the right sign. So rev-vdW-DF2 missed our pass mark (0.2 eV and 25%, with differences under 50% off and 85% right in sign). Trends between faces are barely tested. No measured case had a halogen, a precursor or a large ligand, or was on Mo or a compound. In all 26 whole reactions that were checked against tabulated enthalpies (of metal halides, carbonyls and RuO₄), all four methods put the way from the gaseous precursor to the film too far uphill, by a mean 1.6 to 1.9 eV a molecule (47% to 57% of the mean size). Their spread doesn't show this error, and how it's shared among the steps is unknown."], "members": [{"member": "Ir(100)", "rev-vdW-DF2": 0.66, "r²SCAN+rVV10": 0.81, "optB88-vdW": 0.64, "RPBE": 1.24}, {"member": "Ir(111)", "rev-vdW-DF2": 1.05, "r²SCAN+rVV10": 1.14, "optB88-vdW": 1.06, "RPBE": 1.72}, {"member": "Ir(211)", "rev-vdW-DF2": 0.28, "r²SCAN+rVV10": 0.38, "optB88-vdW": 0.25, "RPBE": 0.42}], "agreement": {"margin": 0.05, "all methods but RPBE": {"on_each_member's_sign": {"agree": 3, "disagree": 0}, "on_each_pair's_order": {"agree": 3, "disagree": 0}}, "all methods": {"on_each_member's_sign": {"agree": 3, "disagree": 0}, "on_each_pair's_order": {"agree": 3, "disagree": 0}}, "r²SCAN+rVV10 against rev-vdW-DF2": {"on_each_member's_sign": {"agree": 3, "disagree": 0}, "on_each_pair's_order": {"agree": 3, "disagree": 0}, "mean_difference": 0.113, "mean_absolute_difference_as_percent_of_the_mean_size": 17.1, "mean_absolute_difference_in_changes_between_members_as_percent_of_their_mean_size": 7.8}, "optB88-vdW against rev-vdW-DF2": {"on_each_member's_sign": {"agree": 3, "disagree": 0}, "on_each_pair's_order": {"agree": 3, "disagree": 0}, "mean_difference": -0.0133, "mean_absolute_difference_as_percent_of_the_mean_size": 3.0, "mean_absolute_difference_in_changes_between_members_as_percent_of_their_mean_size": 5.2}, "RPBE against rev-vdW-DF2": {"on_each_member's_sign": {"agree": 3, "disagree": 0}, "on_each_pair's_order": {"agree": 3, "disagree": 0}, "mean_difference": 0.463, "mean_absolute_difference_as_percent_of_the_mean_size": 69.8, "mean_absolute_difference_in_changes_between_members_as_percent_of_their_mean_size": 68.8}}}, {"quantity": "the barrier, as the rise from the reactants to the highest of them, the top and the products, in eV", "methods_and_checks": ["Plane-wave PAW DFT. rev-vdW-DF2 made the structures and vibrations, from starts that learned potentials proposed, and r²SCAN+rVV10, optB88-vdW and RPBE are single points on those structures. optB88-vdW is close kin to rev-vdW-DF2, so their agreement shows little, and RPBE has no dispersion, so it binds large fragments too weakly. A star marks what is adsorbed. Each fragment is alone in its cell on a clean face, where a film that grows is crowded and rough. Energies are electronic, with no zero-point energy unless they say so. Against 15 barriers of small molecules on Ru, Rh, Ir and NiAl, derived from measurements (three are those of functionals that match molecular beams, one of them RPBE), the mean absolute error was 0.41 eV (46% of the mean size) in rev-vdW-DF2, 0.50 (55%) in r²SCAN+rVV10, 0.35 (39%) in optB88-vdW and 0.16 (18%) in RPBE. On average rev-vdW-DF2 put the 7 from the gas 0.56 eV (77%) too low, the 5 splittings on the surface 0.29 eV (31%) too low and the 3 recombinations 0.28 eV (22%) too high. In rev-vdW-DF2, 29 differences between them of over 0.2 eV (0.87 on average) were 58% off, and 86% had the right sign. So rev-vdW-DF2 missed our pass mark (0.2 eV and 25%, with differences under 50% off and 85% right in sign). RPBE met it. Trends between faces are barely tested. No measured case had a halogen, a precursor or a large ligand, or was on Mo or a silicide. In all 26 whole reactions that were checked against tabulated enthalpies (of metal halides, carbonyls and RuO₄), all four methods put the way from the gaseous precursor to the film too far uphill, by a mean 1.6 to 1.9 eV a molecule (47% to 57% of the mean size). Their spread doesn't show this error, and how it's shared among the steps is unknown."], "members": [{"member": "Ir(100)", "note": "On the lowest proposed path DFT couldn't converge this step's saddle, so the barrier is only an estimate, which may be too high or too low.", "rev-vdW-DF2": 2.01, "r²SCAN+rVV10": 2.12, "optB88-vdW": 2.04, "RPBE": 2.64}, {"member": "Ir(111)", "rev-vdW-DF2": 1.92, "r²SCAN+rVV10": 2.06, "optB88-vdW": 1.96, "RPBE": 2.47}, {"member": "Ir(211)", "rev-vdW-DF2": 1.56, "r²SCAN+rVV10": 1.8, "optB88-vdW": 1.47, "RPBE": 1.72}], "agreement": {"margin": 0.05, "all methods but RPBE": {"on_each_member's_sign": {"agree": 3, "disagree": 0}, "on_each_pair's_order": {"agree": 3, "disagree": 0}}, "all methods": {"on_each_member's_sign": {"agree": 3, "disagree": 0}, "on_each_pair's_order": {"agree": 3, "disagree": 0}}, "r²SCAN+rVV10 against rev-vdW-DF2": {"on_each_member's_sign": {"agree": 3, "disagree": 0}, "on_each_pair's_order": {"agree": 3, "disagree": 0}, "mean_difference": 0.163, "mean_absolute_difference_as_percent_of_the_mean_size": 8.9, "mean_absolute_difference_in_changes_between_members_as_percent_of_their_mean_size": 28.9}, "optB88-vdW against rev-vdW-DF2": {"on_each_member's_sign": {"agree": 3, "disagree": 0}, "on_each_pair's_order": {"agree": 3, "disagree": 0}, "mean_difference": -0.00667, "mean_absolute_difference_as_percent_of_the_mean_size": 2.9, "mean_absolute_difference_in_changes_between_members_as_percent_of_their_mean_size": 28.9}, "RPBE against rev-vdW-DF2": {"on_each_member's_sign": {"agree": 3, "disagree": 0}, "on_each_pair's_order": {"agree": 3, "disagree": 0}, "mean_difference": 0.447, "mean_absolute_difference_as_percent_of_the_mean_size": 24.4, "mean_absolute_difference_in_changes_between_members_as_percent_of_their_mean_size": 104.4}}}]}